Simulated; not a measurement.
{"material": "amorphous SiO₂/largely crystalline HfO₂ with an oxide layer of 75% Dy and 25% Ce", "family": "dipole layers between amorphous silica and largely crystalline hafnia", "design": {"dopant": "Ce", "codopant": "Dy", "share": 75}, "added_cations_1e14_per_cm2": {"Ce": 1.81, "Dy": 5.44}, "method": "Learned potentials made this structure. NEP89 quenched the two films, and PET-MAD relaxed them, and then, with every mass set to 25 u, melted the middle of the stack at 5000 K, held it at 3200 K for 4.5 ps, cooled it to 1400 K in 9 ps and then to 100 K, and relaxed it. r²SCAN in our DFT code at 500 eV (PAW, Γ point, dipole correction) then relaxed it for up to 12 steps, towards 0.12 eV/Å. Atoms tagged 0 stayed where the potentials put them, and those tagged 2 moved as one body. The undoped stacks' and crystalline oxides' values were calculated beforehand in our DFT code, with the same PAW files. A threshold shift is the vacuum step of a blank, which is the same stack with a layer of HfO₂, less this stack's. The learned potential is poor for open 4f shells, so it melted Y in place of Dy, and only the DFT relaxation tells the two apart. There Dy is trivalent, with its 4f electrons held in the core, so their levels are left out of the gap.", "check_against_measurements": "This method missed its check: for six elements, differences between mean shifts were 0.32 V off, where 0.25 was allowed and predicting no change gives 0.44. That supports a large change's direction, and not its size. The other quantities are unchecked. No measured shift was compared for Ce. Measured with Dy alone, in other stacks: about −0.25 V from a 1 nm cap, of which an unknown share reached the interface (Van Elshocht et al., Journal of Vacuum Science and Technology B 27, 209, 2009).", "limits": "There is no silicon channel, gate metal or fixed charge, and the layer was put at the interface by hand. The potentials have no explicit long-range electrostatics. PET-MAD's energies favour large dipoles more than r²SCAN's do, so it probably exaggerates differences between layers. The slab's free faces can set its gap. The melt's height is fixed by an assumed volume for each oxide, which the added thickness mostly repeats.", "note": "This is one small glass. Its step scatters from glass to glass by 0.6 to 1.2 V, depending on the layer, so only the mean of many is a prediction. A state's shares are as our DFT code divides it among the atoms, and another division would give other shares.", "caution": "Some of these results are doubtful; see the notes after them.", "zero_of_the_shifts": "The blank only adds HfO₂ to HfO₂, which should shift nothing, yet its vacuum step lies 0.26 ± 0.05 V from that of the stack with no layer, for an unknown cause. So the zero of these shifts is unsure by about that much, and those from the blank were mostly more negative than the measured ones.", "threshold_shift_of_all_cells_V": {"mean": -0.515, "standard_error": 0.065, "cells": 123, "mean_from_the_stack_with_no_layer": -0.246}, "r2SCAN": {"vacuum_step_hafnia_less_silica_eV": -1.328, "slab_gap_eV": 1.633, "highest_filled_state_shares": {"O": 0.94, "Si": 0.01, "Hf": 0.02, "Dy": 0.01, "Ce": 0.01}, "lowest_empty_state_shares": {"O": 0.04, "Si": 0.0, "Hf": 0.0, "Dy": 0.0, "Ce": 0.96}, "threshold_shift_V": -0.368, "largest_force_left_eV_per_angstrom": 0.117, "dopants": {"Ce": {"effective_coordination_number": 5.4, "oxygen_bond_angstrom": 2.291, "share_of_its_oxygens_on_Si": 0.15, "share_of_its_oxygens_on_Hf": 0.85}, "Dy": {"effective_coordination_number": 5.26, "oxygen_bond_angstrom": 2.27, "share_of_its_oxygens_on_Si": 0.35, "share_of_its_oxygens_on_Hf": 0.69}}, "Si_O_Si_bridges": 43, "oxygens_on_one_Si": 10, "O_O_bonds": 0}, "structure_from_the_learned_potentials": {"cell_angstrom": [10.5, 10.5, 29.0], "elements": "O O O O O Si Si O O O O O O O Si O O Si O O O Si Si Si Si O O Si O O O Si O Si O O O O O O O Si O O O Si O Si O O Si Si O O Si O Si O O Si Si O O O Si O Si O O Si O Si O O O O Hf Hf O Hf Hf O O O O O O O O Hf O O Hf Hf O Hf O Hf Hf O O O Hf O Hf Hf O Hf O Hf O O O O Hf O Hf Hf O Hf O Hf O Hf O O O O O O O O O O O O O O O Hf Hf Hf O O O O O O Dy O Dy Dy O Ce Dy O Dy O O O Ce O O Dy O", "tags": "000100001100000111100001011101001111100100100110101111101101001110011110211212212211111222212122211111211222112122121222111211122212112221212112111111111111111111111", "positions_angstrom": [[8.595, 2.858, 5.139], [7.49, 2.323, 7.449], [4.572, 2.184, 7.734], [2.162, 3.906, 11.567], [8.938, 7.068, 8.39], [7.246, 3.088, 6.04], [4.482, 1.883, 6.144], [7.182, 4.684, 6.323], [7.757, 5.554, 16.952], [3.406, 0.623, 9.582], [0.291, 10.341, 7.804], [3.583, 8.041, 5.687], [9.866, 8.601, 6.097], [5.073, 6.066, 6.251], [10.054, 2.414, 5.741], [10.032, 3.935, 11.279], [0.593, 0.014, 15.064], [4.585, 1.686, 9.302], [4.274, 2.85, 10.355], [5.875, 2.416, 5.46], [7.478, 7.368, 6.289], [3.532, 6.531, 6.291], [8.811, 2.454, 8.371], [4.715, 8.585, 11.657], [6.568, 6.095, 6.826], [8.476, 3.744, 9.266], [1.869, 9.192, 10.426], [1.336, 0.991, 13.962], [2.935, 6.519, 7.812], [3.567, 5.194, 9.796], [10.207, 0.818, 5.403], [3.209, 9.513, 6.275], [4.564, 4.489, 12.348], [0.772, 6.87, 13.67], [0.836, 8.372, 13.009], [1.617, 0.254, 12.532], [9.091, 1.182, 9.283], [2.65, 5.409, 5.477], [6.499, 6.269, 8.447], [5.981, 1.088, 9.887], [4.184, 0.282, 5.899], [2.167, 3.931, 6.018], [1.042, 5.453, 9.717], [8.343, 9.506, 7.916], [10.048, 2.59, 7.351], [7.677, 6.919, 9.412], [6.276, 1.845, 12.573], [9.527, 10.202, 8.813], [8.23, 5.964, 10.589], [0.786, 3.398, 5.315], [3.694, 4.169, 11.038], [1.885, 9.227, 12.077], [9.697, 9.366, 10.196], [4.36, 8.623, 10.056], [0.881, 4.83, 11.237], [2.064, 4.099, 7.653], [3.16, 9.53, 9.466], [5.366, 10.03, 11.986], [1.741, 9.798, 5.679], [8.568, 4.39, 10.721], [8.673, 8.107, 7.121], [3.147, 9.31, 7.877], [0.62, 5.934, 12.364], [5.567, 7.337, 12.085], [8.4, 9.147, 11.196], [3.262, 2.797, 5.614], [2.335, 5.307, 8.724], [7.365, 8.286, 10.224], [7.857, 0.167, 11.432], [6.333, 0.707, 11.458], [8.633, 8.554, 12.652], [0.245, 10.005, 6.213], [3.974, 2.62, 23.794], [7.323, 9.276, 15.776], [6.629, 3.826, 14.353], [1.533, 2.619, 23.855], [7.088, 0.954, 16.363], [2.682, 4.369, 23.429], [9.182, 7.868, 21.84], [9.071, 0.7, 19.593], [0.094, 6.118, 22.33], [9.223, 9.624, 23.791], [1.755, 8.231, 18.983], [2.745, 5.615, 19.105], [2.078, 6.396, 14.487], [5.519, 9.434, 20.281], [5.951, 7.904, 18.157], [9.222, 2.623, 23.793], [6.781, 2.621, 23.848], [2.681, 0.868, 23.428], [6.462, 0.871, 22.03], [0.27, 6.066, 20.163], [7.928, 4.37, 23.422], [4.226, 4.406, 19.701], [1.533, 9.617, 23.853], [0.096, 2.62, 22.324], [9.185, 0.877, 21.837], [5.505, 0.811, 19.594], [1.779, 1.166, 19.509], [3.534, 0.407, 18.966], [1.253, 4.916, 17.016], [5.937, 6.376, 15.099], [2.682, 7.867, 23.43], [5.218, 6.22, 20.229], [2.887, 5.621, 16.083], [5.344, 6.121, 22.32], [6.458, 4.371, 22.031], [7.929, 7.87, 23.422], [4.262, 9.275, 15.774], [6.202, 4.496, 16.193], [3.934, 0.871, 21.843], [9.473, 3.952, 15.236], [6.782, 6.121, 23.846], [3.975, 9.623, 23.8], [5.713, 8.083, 16.181], [3.933, 7.875, 21.843], [10.263, 7.89, 19.363], [7.931, 0.871, 23.42], [1.21, 0.87, 22.039], [0.097, 9.618, 22.324], [8.081, 6.252, 19.657], [0.984, 4.48, 19.113], [2.482, 3.115, 19.561], [5.344, 2.62, 22.321], [5.106, 2.667, 20.269], [5.79, 0.321, 17.751], [0.021, 2.342, 20.053], [1.208, 4.371, 22.043], [1.535, 6.118, 23.861], [3.978, 6.121, 23.797], [1.429, 1.387, 17.598], [6.783, 9.621, 23.848], [0.312, 10.014, 20.067], [9.986, 7.31, 17.568], [9.179, 4.377, 21.838], [3.931, 4.375, 21.84], [9.223, 6.12, 23.802], [8.434, 9.184, 19.512], [1.21, 7.865, 22.042], [6.981, 7.794, 19.814], [5.344, 9.622, 22.325], [9.662, 5.597, 16.473], [5.39, 1.503, 15.491], [6.46, 7.872, 22.031], [9.058, 0.808, 17.578], [9.737, 4.117, 18.092], [10.021, 6.908, 14.737], [4.156, 4.189, 15.627], [3.653, 0.584, 16.528], [0.271, 2.205, 13.847], [4.664, 2.648, 13.843], [9.234, 9.241, 14.605], [7.36, 2.889, 16.922], [3.663, 7.766, 19.161], [6.34, 5.647, 12.973], [3.866, 6.984, 17.027], [8.491, 2.759, 13.491], [2.766, 1.514, 14.577], [7.423, 1.762, 19.619], [7.593, 4.019, 11.915], [10.225, 2.12, 16.257], [3.312, 8.608, 12.491], [5.522, 4.378, 18.19], [7.707, 4.147, 18.973], [8.507, 1.045, 14.87]]}, "structure_after_r2SCAN": {"cell_angstrom": [10.5, 10.5, 29.0], "elements": "O O O O O Si Si O O O O O O O Si O O Si O O O Si Si Si Si O O Si O O O Si O Si O O O O O O O Si O O O Si O Si O O Si Si O O Si O Si O O Si Si O O O Si O Si O O Si O Si O O O O Hf Hf O Hf Hf O O O O O O O O Hf O O Hf Hf O Hf O Hf Hf O O O Hf O Hf Hf O Hf O Hf O O O O Hf O Hf Hf O Hf O Hf O Hf O O O O O O O O O O O O O O O Hf Hf Hf O O O O O O Dy O Dy Dy O Ce Dy O Dy O O O Ce O O Dy O", "tags": "000100001100000111100001011101001111100100100110101111101101001110011110211212212211111222212122211111211222112122121222111211122212112221212112111111111111111111111", "positions_angstrom": [[8.595, 2.858, 5.139], [7.49, 2.323, 7.449], [4.572, 2.184, 7.734], [2.141, 3.788, 11.482], [8.938, 7.068, 8.39], [7.246, 3.088, 6.04], [4.482, 1.883, 6.144], [7.182, 4.684, 6.323], [7.79, 5.261, 16.842], [3.409, 0.562, 9.619], [0.291, 10.341, 7.804], [3.583, 8.041, 5.687], [9.866, 8.601, 6.097], [5.073, 6.066, 6.251], [10.054, 2.414, 5.741], [10.02, 3.825, 11.176], [0.595, -0.154, 14.94], [4.587, 1.616, 9.279], [4.309, 2.789, 10.331], [5.875, 2.416, 5.46], [7.478, 7.368, 6.289], [3.532, 6.531, 6.291], [8.811, 2.454, 8.371], [4.767, 8.444, 11.587], [6.568, 6.095, 6.826], [8.478, 3.795, 9.178], [1.898, 9.024, 10.37], [1.324, 0.828, 13.836], [2.935, 6.519, 7.812], [3.567, 5.15, 9.789], [10.207, 0.818, 5.403], [3.209, 9.513, 6.275], [4.517, 4.389, 12.331], [0.8, 6.706, 13.612], [0.895, 8.207, 12.965], [1.651, 0.089, 12.424], [9.087, 1.185, 9.292], [2.65, 5.409, 5.477], [6.499, 6.269, 8.447], [5.98, 0.969, 9.825], [4.184, 0.282, 5.899], [2.167, 3.931, 6.018], [1.038, 5.44, 9.701], [8.343, 9.506, 7.916], [10.048, 2.59, 7.351], [7.684, 6.896, 9.414], [6.255, 1.732, 12.469], [9.527, 10.202, 8.813], [8.229, 5.934, 10.596], [0.786, 3.398, 5.315], [3.679, 4.089, 10.998], [1.928, 9.054, 12.015], [9.74, 9.351, 10.175], [4.408, 8.554, 9.995], [0.865, 4.722, 11.172], [2.064, 4.099, 7.653], [3.186, 9.463, 9.459], [5.445, 9.868, 11.958], [1.741, 9.798, 5.679], [8.566, 4.354, 10.663], [8.673, 8.107, 7.121], [3.147, 9.31, 7.877], [0.575, 5.785, 12.319], [5.61, 7.178, 11.974], [8.451, 9.104, 11.169], [3.262, 2.797, 5.614], [2.335, 5.307, 8.724], [7.391, 8.272, 10.212], [7.896, 0.121, 11.412], [6.341, 0.577, 11.384], [8.708, 8.486, 12.603], [0.245, 10.005, 6.213], [4.003, 2.247, 23.598], [7.305, 9.052, 15.632], [6.64, 3.593, 14.231], [1.561, 2.246, 23.659], [7.058, 0.685, 16.192], [2.711, 3.995, 23.233], [9.211, 7.495, 21.644], [9.078, 0.332, 19.406], [0.122, 5.745, 22.134], [9.252, 9.25, 23.594], [1.788, 7.858, 18.812], [2.78, 5.26, 18.868], [2.112, 6.198, 14.392], [5.531, 9.06, 20.083], [6.005, 7.584, 17.981], [9.251, 2.25, 23.597], [6.81, 2.247, 23.651], [2.71, 0.495, 23.232], [6.491, 0.498, 21.833], [0.301, 5.71, 19.968], [7.957, 3.997, 23.226], [4.239, 4.036, 19.512], [1.561, 9.244, 23.657], [0.124, 2.247, 22.128], [9.213, 0.503, 21.641], [5.5, 0.446, 19.42], [1.773, 0.832, 19.304], [3.53, 0.074, 18.78], [1.241, 4.625, 16.838], [5.994, 6.14, 14.988], [2.71, 7.494, 23.234], [5.234, 5.857, 20.033], [2.891, 5.346, 15.961], [5.372, 5.748, 22.124], [6.486, 3.998, 21.834], [7.957, 7.496, 23.226], [4.208, 9.005, 15.671], [6.239, 4.242, 16.064], [3.963, 0.498, 21.647], [9.442, 3.719, 15.074], [6.81, 5.748, 23.65], [4.004, 9.25, 23.604], [5.705, 7.851, 16.034], [3.962, 7.501, 21.647], [10.307, 7.564, 19.212], [7.96, 0.498, 23.224], [1.239, 0.496, 21.843], [0.126, 9.245, 22.128], [8.094, 5.872, 19.505], [1.005, 4.136, 18.93], [2.5, 2.774, 19.387], [5.373, 2.247, 22.125], [5.133, 2.308, 20.074], [5.763, 0.016, 17.565], [0.025, 1.987, 19.863], [1.237, 3.998, 21.847], [1.563, 5.745, 23.665], [4.006, 5.748, 23.601], [1.425, 1.119, 17.415], [6.811, 9.248, 23.652], [0.35, 9.667, 19.862], [9.993, 7.038, 17.421], [9.208, 4.003, 21.642], [3.959, 4.001, 21.644], [9.252, 5.746, 23.606], [8.472, 8.822, 19.352], [1.239, 7.492, 21.845], [7.023, 7.425, 19.645], [5.372, 9.248, 22.128], [9.678, 5.324, 16.333], [5.37, 1.277, 15.341], [6.488, 7.498, 21.835], [9.061, 0.482, 17.392], [9.757, 3.779, 17.904], [10.041, 6.718, 14.66], [4.173, 3.959, 15.467], [3.642, 0.347, 16.38], [0.233, 2.008, 13.682], [4.622, 2.469, 13.729], [9.268, 9.048, 14.576], [7.418, 2.598, 16.772], [3.712, 7.415, 18.992], [6.333, 5.461, 12.883], [3.922, 6.682, 16.881], [8.444, 2.51, 13.316], [2.736, 1.356, 14.473], [7.433, 1.378, 19.431], [7.576, 3.89, 11.801], [10.162, 1.889, 16.108], [3.365, 8.46, 12.424], [5.544, 4.017, 18.02], [7.732, 3.77, 18.815], [8.504, 0.81, 14.727]]}, "notes_on_the_results": {"known_limit": "Where our DFT code holds a lanthanide's 4f shell in the core, it uses pslibrary's PAW files with an added f projector. That projector was set by agreement with VASP, so a repeat in VASP isn't wholly independent. "}, "run_times": ["melt and quench of 2 cells with the learned potential PET-MAD, 64 runs (165 atoms): 2,135 to 6,013 s each on 4 vCPUs (AMD EPYC, Intel Xeon).", "r²SCAN relaxation in our DFT code, 128 runs (165 atoms): 300 to 4,334 s each on 16 vCPUs (AMD EPYC, Intel Xeon).", "HSE06 single point in our DFT code, 4 runs (165 atoms): 596 to 1,143 s each on 16 vCPUs (AMD EPYC, Intel Xeon)."]}